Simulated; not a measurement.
{"formula": "Tl2Co(H2P2O7)2·2H2O", "space_group": "P-1", "property": "band gap", "method": {"name": "HSE06, without phonons or spin–orbit coupling, but for the values that name the coupling", "program": "dft", "known_error": "In our tests on 44 magnetic insulators of 3d metals, HSE06 missed the measured gap, mostly an edge of absorption, by 0.7 eV on average, and was usually too wide."}, "notes": ["Excitations within a partly filled d shell can absorb light far below this gap.", "That is with the moments along c, and is only an estimate, since a magnet's band edges may be other states in the two methods.", "Coordinates of k are in the reciprocal axes of the conventional cell.", "The remaining notes are on the crystal's structure and ground state.", "r²SCAN+U can choose the wrong magnetic order, or give one to a crystal that really has none."], "caution": "The crystal's structure or ground state is in some doubt; see the notes after the results.", "values": {"band_gap_eV": 5.05, "gap_type": "direct", "valence_top_at": "zone-boundary point k = (0, 0.5, 0.5)", "conduction_bottom_at": "zone-boundary point k = (0, 0.5, 0.5)", "least_direct_gap_eV": 5.05, "band_gap_with_spin_orbit_eV": 5.03, "sizes_of_the_largest_moments_within_atomic_spheres_μB": {"Co": 2.66}}, "structure": {"cell": {"a": 6.944, "b": 7.432, "c": 7.662, "alpha": 80.66, "beta": 72.16, "gamma": 84.79}, "sites": [["Tl", "2i", 0.3929, 0.7733, 0.1981], ["Co", "1a", 0, 0, 0], ["H", "2i", 0.1226, 0.1844, 0.6484], ["H", "2i", 0.1103, 0.3205, 0.7906], ["H", "2i", 0.2359, 0.4568, 0.0374], ["H", "2i", 0.4381, 0.234, 0.4196], ["P", "2i", 0.1634, 0.228, 0.2615], ["P", "2i", 0.2511, 0.6929, 0.7448], ["O", "2i", 0.0516, 0.2113, 0.7742], ["O", "2i", 0.0753, 0.738, 0.6444], ["O", "2i", 0.194, 0.1054, 0.1158], ["O", "2i", 0.2475, 0.1573, 0.4193], ["O", "2i", 0.2505, 0.4192, 0.1682], ["O", "2i", 0.226, 0.4991, 0.8429], ["O", "2i", 0.2451, 0.8347, 0.866], ["O", "2i", 0.4395, 0.7063, 0.5701]], "relaxed_in": "r²SCAN+U (U = 2.3 eV on Co)", "starting_structure": "a calculated one from the Materials Project"}, "ground_state": {"method": "r²SCAN+U", "program": "dft", "energy_above_hull_meV_per_atom": 0, "band_gap_eV": 3.98, "band_gap_with_spin_orbit_eV": 3.96, "magnetic_order": "ferromagnetic", "kind_of_order_is_decided_in_this_method": false}, "notes_on_the_results": {"notes": ["Both edges belong to the minority spin.", "The gap with spin–orbit coupling is HSE06's, less the 0.02 eV that the coupling takes from the gap in r²SCAN+U on this structure.", "The remaining notes are on the crystal's structure and ground state.", "The magnetic order is undecided, since the lowest states are too close to rank with confidence."]}, "run_times": {"this_property": ["HSE06 single point with band energies (31 atoms, 18 k-points, bands at 6 k-points, spin-polarised): 89 s on 16 vCPUs (AMD EPYC)."]}}